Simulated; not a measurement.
{"film": "amorphous In–Si–Zn oxide (In:Si:Zn = 3:1:2)", "atoms_in_a_cell": {"In": 30, "Si": 10, "Zn": 20, "O": 85}, "method": "Plane-wave PAW calculations in our DFT code, on periodic amorphous cells of 52 to 72 metal atoms, which a learned potential quenched and r²SCAN relaxed. The other methods are single points there, and the nuclei are at rest. DD-PBE0 has 1/ε∞ of exact exchange, and HISS is a double range-separated hybrid. DD-RSH-CAM has Thomas and Fermi's range here, counting any filled outer d shells, which isn't fitted to ε(q) as the published method's is. In the gaps that share is 0.282 and that range 1.27 Å⁻¹, while for ε∞ DD-PBE0's share is 1.11 over r²SCAN's ε∞ of the cell. The structures are from the one k-point (¼, ¼, ¼), and the levels and masses from a 2×2×2 mesh that includes Γ. Permittivities are by perturbation theory, with the field on a shifted 2×2×2 mesh in r²SCAN, and at that one k-point in DD-PBE0, which lowered a hybrid's ε∞ by 1% in a cell of InGaZnO₄. The middle of the smooth cutoff is at 540 eV, or 510 in the hybrids and 570 in TASK, and the ageing's trials were at 330.", "film's_making": "The film is modelled by 6 cubic and periodic cells of 145 atoms, with no surface and no hydrogen of their own. They're fully oxidised (In at +3, Si at +4, Zn at +2), so no cation dopes them, and they have no carriers. A learned potential cooled each from a melt, at 30 K/ps from 1,900 to 700 K, at no pressure. Its cations began mixed at random, and cells so small can't show whether they would separate. r²SCAN relaxed the cells to zero pressure, though a cube keeps a shear stress, mostly of 1 to 2 GPa, and aged them: it put a vacancy (neutral, and +2) or a proton at each O, or a hydride beside each metal atom, relaxed, undid that and relaxed again, and kept forms that were over 0.04 eV lower with no O–O or metal–metal bond. A wider search can still find lower ones. A sputtered or ALD film isn't made so, and its structure may differ.", "definitions": "The gap is from the highest filled level to the lowest empty one. The former is a localised tail state, so it isn't a Tauc gap. An edge's zero is the electrostatic potential within 0.5 Å of the O nuclei, less the free atom's, as a mean. It depends on the PAW datasets, so only changes between films in one method mean anything. Those aren't band offsets, since the zero moves with O's neighbours, as a core level does. The mass is the mean of three at the conduction band's minimum, with no carriers. The ions' part is harmonic and at fixed strain, and one soft mode can raise it greatly, so a film's is its cells' median. A metal atom is bonded to each O within 2.65 Å for In, 2.15 Å for Si and 2.5 Å for Zn. The number of atoms that a state is spread over is the inverse of the sum of their shares' squares. Bragg strength is the mean of the three largest |⟨exp(ik·r)⟩|², and crystal-like atoms are counted by Steinhardt's q₆, each for the more ordered of the cations and the anions. A cell that passed 0.35 or 25% was dropped.", "known_errors": "The following tests are of the same methods in amorphous In–Ga–Zn oxides, and not in this film. In one cell of InGaZnO₄, Γ alone gave gaps within 0.05 eV (1.1%) of this mesh's in r²SCAN, TASK, HSE06, PBE0, DD-RSH-CAM and G₀W₀, and finer meshes raised r²SCAN's ε∞ by 0.4%. G₀W₀'s gap there, at Γ, was 21% wider from HSE06 than from r²SCAN. Before any ageing, eight cells of InGaZnO₄ that were three times as large had mean gaps at Γ 11 ± 4% narrower in r²SCAN and 7 ± 2% in HSE06 than eight of 168 atoms (with standard errors). So the gap isn't converged in size, probably since a larger cell holds a deeper tail state. In r²SCAN those cells were 1.3 ± 0.8% denser, and their mean bonds 0.1 to 0.2% longer. For ten cells drawn at random across the films, r²SCAN in VASP (at 600 eV, with its own PAW datasets) gave gaps at Γ 1.2 to 2.7% narrower than our DFT code's, and pressures of 0.8 to 1.1 GPa, which our DFT code's stiffnesses turn into 0.8 to 1.2% more volume. With harder datasets, at 750 eV and Γ alone, one of them had −0.6 GPa.", "lab_check": "Measured amorphous oxides with Sn, Si or Mg were compared with the nearest of our films, or with a mean of two. Films with W, Al, Hf or any other added cation weren't checked, nor were any masses, edges or permittivities. Four densities, of In–Si and In–Sn oxides, were 7.2% off in r²SCAN (root mean square), and their changes by 60% of the measured ones, which misses our bars of 5 and 50%. In–Si's three were 5 to 9% too high and In–Sn's 4% too low, but they were measured in different ways. With no bar set, ours were 16 and 21% denser than an ALD Sn–Zn oxide and SnO₂ from solution. The peaks of nine In–O, Sn–O and Zn–O bond lengths were 0.8% off (root mean square), within our bar of 2%. Against six measured gaps of oxides with Sn or Mg, HSE06's were 17 to 45% too narrow (31% on average), which misses our bar of 15%, r²SCAN's 63% and TASK's 36%, while DD-RSH-CAM's were on average 18% too wide. HISS's and DD-PBE0's were 12 and 15% off, either way (root mean squares). No method gave the changes from film to film better than guessing none, though the papers' ways of reading a gap differ by about as much as their films do. A measured gap is an extrapolated onset, which leaves out the tail states that set these.", "cell": 4, "structure_in_r²SCAN": {"cube's_side_Å": 12.1885, "positions_Å": ["In 9.198 0.374 10.289", "In 9.232 5.921 4.973", "In 10.318 9.572 4.290", "In 3.381 5.302 4.551", "In 5.425 6.882 7.718", "In 0.413 4.825 9.867", "In 5.735 1.851 10.929", "In 9.816 4.603 1.980", "In 6.850 7.813 11.527", "In 11.592 8.751 1.490", "In 9.117 3.563 10.232", "In 3.242 9.202 0.255", "In 1.990 6.014 1.209", "In 5.311 6.588 1.897", "In 4.215 2.940 2.193", "In 3.608 11.596 3.434", "In 0.716 7.860 10.415", "In 2.200 8.633 3.208", "In 10.029 9.439 10.375", "In 6.739 12.108 5.380", "In 9.068 1.726 6.926", "In 6.300 10.914 11.248", "In 2.351 1.278 9.555", "In 6.081 9.794 2.288", "In 7.489 9.464 8.650", "In 0.273 6.440 4.760", "In 1.481 3.475 6.927", "In 11.342 8.128 7.502", "In 6.828 3.812 3.767", "In 4.196 3.996 8.693", "Si 11.065 2.538 12.077", "Si 11.103 3.296 4.753", "Si 2.175 9.280 6.376", "Si 9.098 1.657 3.487", "Si 6.793 3.964 6.723", "Si 3.362 0.341 0.273", "Si 10.047 6.315 11.841", "Si 5.924 4.457 11.601", "Si 0.351 11.624 2.852", "Si 7.526 8.915 5.289", "Zn 0.997 10.879 8.837", "Zn 10.591 4.772 7.466", "Zn 5.977 0.240 8.324", "Zn 1.756 1.928 4.208", "Zn 8.686 7.596 2.260", "Zn 4.657 8.127 4.889", "Zn 12.003 11.492 5.963", "Zn 3.791 9.810 9.157", "Zn 3.498 6.599 10.652", "Zn 4.299 2.114 5.665", "Zn 8.546 6.679 9.208", "Zn 1.010 2.407 1.451", "Zn 2.957 0.046 6.907", "Zn 11.732 1.489 8.454", "Zn 2.839 3.694 11.477", "Zn 6.776 0.547 2.188", "Zn 2.232 6.712 7.507", "Zn 12.064 11.722 11.776", "Zn 9.501 11.091 7.117", "Zn 9.238 11.126 1.263", "O 10.851 6.396 6.241", "O 9.316 5.049 8.832", "O 8.430 5.803 3.028", "O 0.586 6.651 8.633", "O 2.882 11.513 8.844", "O 8.850 0.459 2.463", "O 11.319 6.311 10.871", "O 3.458 0.869 1.831", "O 5.754 11.519 3.607", "O 3.862 7.219 3.333", "O 5.963 4.855 7.798", "O 10.053 11.265 11.669", "O 0.334 0.209 9.860", "O 12.178 1.396 0.120", "O 8.255 1.379 4.861", "O 4.533 4.699 10.756", "O 2.494 11.203 0.022", "O 5.029 0.380 6.604", "O 1.706 5.864 11.297", "O 2.414 3.799 1.179", "O 9.777 1.891 8.991", "O 11.365 3.425 10.759", "O 3.505 3.494 6.813", "O 3.129 8.772 7.585", "O 1.508 1.423 7.584", "O 9.611 9.370 2.284", "O 6.677 7.443 9.321", "O 5.182 4.840 2.988", "O 2.213 3.523 9.640", "O 0.819 0.997 2.791", "O 4.925 0.178 11.970", "O 11.884 10.983 1.508", "O 1.475 10.739 6.662", "O 9.216 10.860 8.999", "O 7.098 0.472 10.248", "O 5.668 10.516 9.107", "O 0.451 3.021 5.127", "O 1.015 8.140 6.178", "O 10.944 4.767 3.966", "O 11.473 11.379 4.078", "O 8.171 10.407 5.168", "O 11.349 3.424 1.262", "O 5.955 2.057 2.930", "O 1.722 5.479 5.998", "O 4.591 1.898 9.222", "O 9.451 8.250 8.561", "O 3.110 9.376 5.024", "O 10.400 6.803 1.208", "O 4.462 6.571 5.933", "O 6.893 7.974 1.569", "O 2.755 8.573 10.471", "O 5.276 9.210 11.895", "O 6.411 5.816 0.106", "O 10.813 0.475 6.911", "O 7.585 4.957 5.657", "O 6.325 8.758 4.202", "O 6.889 8.562 6.759", "O 8.804 7.986 4.821", "O 7.159 11.154 1.087", "O 12.062 9.359 9.060", "O 7.742 12.172 7.224", "O 3.800 6.899 0.478", "O 11.972 8.250 3.601", "O 12.029 3.705 8.135", "O 8.931 7.297 11.184", "O 7.838 9.556 10.805", "O 10.632 2.023 3.871", "O 11.633 8.997 11.640", "O 2.985 0.654 4.986", "O 3.983 9.804 2.232", "O 1.610 5.949 3.241", "O 6.987 3.663 10.649", "O 1.673 10.737 3.217", "O 10.764 9.822 6.304", "O 3.218 3.239 4.032", "O 3.683 6.182 8.732", "O 2.817 1.614 11.594", "O 7.602 2.936 7.619", "O 9.534 2.010 11.784", "O 9.333 4.867 12.072", "O 8.574 3.096 2.865", "O 10.107 3.464 6.025", "O 5.429 3.224 0.398", "O 5.923 3.180 5.572", "O 1.506 8.207 1.262"], "greatest_shear_stress_from_being_held_cubic_GPa": 1.8}, "network_in_r²SCAN": {"percent_of_atoms_by_their_number_of_bonds": {"In": {"5": 37, "6": 60, "7": 3}, "Si": {"4": 100}, "Zn": {"4": 60, "5": 40}, "O": {"2": 4, "3": 44, "4": 52, "5": 1}}, "bonds'_quartiles_Å": {"In–O": [2.117, 2.171, 2.239], "Si–O": [1.623, 1.633, 1.646], "Zn–O": [1.958, 2.015, 2.096]}, "percent_of_linked_polyhedra_that_share": {"a corner": 77, "an edge": 23, "a face": 1}, "radius_of_a_cell's_widest_void_to_the_nuclei_Å": 2.4, "Bragg_strength": 0.22, "percent_of_crystal-like_atoms": 3, "mean_Bader_charges_e": {"In": 1.96, "Si": 3.31, "Zn": 1.32, "O": -1.39}}, "edge_states_in_HSE06": {"highest_filled": {"atoms_that_it_is_spread_over": 14, "percent_on": {"In": 2, "Si": 0, "Zn": 14, "O": 83}}, "lowest_empty": {"atoms_that_it_is_spread_over": 117, "percent_on": {"In": 33, "Si": 3, "Zn": 13, "O": 52}}}, "warnings_on_these_values": ["permittivities: soft_polar_mode", "DD-PBE0's ε∞: coarse_field_mesh"], "values": {"gap, in eV": {"r²SCAN": 1.39, "TASK": 2.29, "HSE06": 2.46, "HISS": 3.33, "DD-PBE0": 3.46, "DD-RSH-CAM": 4.21}, "valence edge against a reference at the O atoms, in eV": {"r²SCAN": -10.09, "TASK": -10.56, "HSE06": -10.89, "HISS": -11.85, "DD-PBE0": -11.52, "DD-RSH-CAM": -12.3}, "conduction edge against a reference at the O atoms, in eV": {"r²SCAN": -8.71, "TASK": -8.27, "HSE06": -8.43, "HISS": -8.52, "DD-PBE0": -8.06, "DD-RSH-CAM": -8.09}, "electron's effective mass, in m₀": {"r²SCAN": 0.264, "TASK": 0.319, "HSE06": 0.283}, "optical permittivity ε∞": {"r²SCAN": 3.95, "DD-PBE0": 3.56}, "ions' part of the static permittivity": {"r²SCAN": 10.5}, "density, in g/cm³": {"r²SCAN": 5.86}, "mean In–O bond, in Å": {"r²SCAN": 2.187}, "mean Si–O bond, in Å": {"r²SCAN": 1.632}, "mean Zn–O bond, in Å": {"r²SCAN": 2.043}, "mean number of bonds of In": {"r²SCAN": 5.67}, "mean number of bonds of Si": {"r²SCAN": 4.0}, "mean number of bonds of Zn": {"r²SCAN": 4.4}, "mean number of bonds of O": {"r²SCAN": 3.51}}, "ageing_in_r²SCAN": {"trials": 1517, "distinct_lower_forms_found,_summed_over_their_rounds": 41, "lower_forms_taken": 7, "each_cell's_fall_in_energy_eV": [2.72], "like_trials_afterwards_at_random_sites": 24, "falls_of_over_0.04_eV_in_those": []}, "note_on_the_runs": "A run of the ageing, or of its test, holds up to about 50 relaxations, of which only the longest gives the steps and atoms below. A figure in a warning there is one run's.", "run_times": ["anneals by molecular dynamics, and relaxations with a learned potential, and not DFT, 3 runs (145 atoms): 80 to 894 s each on one shared H100.", "r²SCAN relaxation of the atoms and the volume, in our DFT code, 6 runs (145 atoms): 27 to 86 s each on 16 vCPUs (AMD EPYC, Intel Xeon).", "rough r²SCAN relaxations that age the cell, in our DFT code, 507 runs (144 to 146 atoms): 156 to 2,250 s each on 8 vCPUs (AMD EPYC, Intel Xeon).", "r²SCAN relaxations of the ageing's lower forms, in our DFT code, 5 runs (145 atoms): 53 to 540 s each on 16 vCPUs (AMD EPYC, Intel Xeon).", "permittivities by perturbation theory, in r²SCAN and then DD-PBE0, in our DFT code (145 atoms): 67 s on one H100.", "single points in r²SCAN, TASK, HSE06, HISS, DD-PBE0, DD-RSH-CAM, with the search for lower states, in our DFT code (145 atoms): 165 s on one H100.", "effective masses by perturbation theory, in r²SCAN, TASK and HSE06, in our DFT code (145 atoms): 22 s on one H100.", "r²SCAN relaxations that test the cell's ageing, in our DFT code (146 atoms): 1,846 s on 16 vCPUs (AMD EPYC)."]}